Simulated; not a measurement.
{"formula": "YPtSn", "space_group": "P-62m", "property": "surface energy and work function", "of": {"face": "(1 0 -1 0)", "termination": "Y, with Pt at 0.47 Å beneath it as cut"}, "method": {"name": "r²SCAN on a slab", "program": "dft", "known_error": "In our r²SCAN tests, work functions were 0.2 eV too low on average and up to 0.7 (37 faces of 16 crystals), and five elements' mean surface energies within 21% of measurement; compounds' are untested."}, "notes": ["The surface stress is rough: in our test on one face of a metal, it went from 0.8 to 1.9 N/m with the mesh and the thickness.", "The cut breaks 13.3 Y–Pt (3.03 Å), 13.3 Y–Sn (3.22 Å) and 6.7 Pt–Sn (2.82 Å) bonds per nm², for the two new faces together.", "The slab is bare and stoichiometric. A learned potential (PET-OMat) chose its cut and starting positions, from which r²SCAN relaxed it. A reconstruction may have been missed, and no other thickness was tried.", "The values leave out spin–orbit coupling."], "structure": {"cell": {"a": 7.483, "c": 4.017}, "sites": [["Y", "3f", 0.4052, 0, 0], ["Pt", "1a", 0, 0, 0], ["Pt", "2d", "1/3", "2/3", 0.5], ["Sn", "3g", 0.7413, 0, 0.5]], "relaxed_in": "r²SCAN", "starting_structure": "a calculated one from the Open Quantum Materials Database", "slab": {"atoms": 18, "thickness_A": 13.0, "surface_cell": {"a": 4.02, "b": 7.48, "gamma": 90.0}}}, "values": {"surface_energy_J_per_m2": 1.36, "work_function_eV": 3.3, "tensile_surface_stress_averaged_over_directions_N_per_m": 1.3, "outer_atoms_move_out_from_slab_middle_A": {"Y": -0.19}}, "ground_state": {"method": "r²SCAN", "program": "dft", "energy_above_hull_meV_per_atom": 0, "magnetic_order": "none"}, "run_times": {"this_property": ["The learned potential PET-OMat, first guess at the structure, which DFT may not use (9 atoms): 8 s on 4 vCPUs (Intel Xeon).", "The learned potential PET-OMat, screening and relaxations of candidate slabs, 3 runs (at most 112 atoms): from 23 s (1 face) to 2.0 min (11 faces) on 16 vCPUs (Intel Xeon), summing to 2.8 min.", "r²SCAN relaxation in a fixed cell, 3 runs (cell with vacuum): from 35 s (18 atoms, 45 k-points, 4 steps) to 82 s (36 atoms, 25 k-points, 6 steps) on 16 vCPUs (AMD EPYC), summing to 2.6 min.", "r²SCAN single point, 3 runs (cell with vacuum): from 35 s (18 atoms, 112 k-points) to 89 s (36 atoms, 49 k-points) on 16 vCPUs (AMD EPYC), summing to 2.9 min.", "r²SCAN single point, 3 runs (9 atoms): from 41 s (1,088 k-points) to 2.5 min (1,176 k-points) on 4 vCPUs (AMD EPYC), summing to 5.5 min.", "Together these used 2.6 vCPU-hours.", "These runs were for 3 cuts of its faces together."]}}